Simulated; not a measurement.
{"formula": "Pb2WF8", "space_group": "P-1", "property": "refractive index and optical absorption", "method": {"name": "r²SCAN+U+rVV10 by independent particles, moved to HSE06's gap, without excitons, local fields, phonons or spin–orbit coupling", "program": "dft", "known_error": "We have no test on magnets, and in our tests on 54 other crystals with direct gaps over 1.2 eV, it missed the refractive index measured below the gap by 3% on average."}, "notes": ["Spin–orbit coupling, which is left out, may change the gap and this spectrum.", "The onsets share the error of HSE06's gap. In our one test on a magnet of a 4d or 5d metal HSE06's gap was about 2 eV wider than the measured one, and in 44 magnetic insulators of 3d metals it missed by 0.7 eV on average.", "The remaining notes are on the crystal's structure and ground state.", "The magnetic orders were compared without spin–orbit coupling, which is strong on W, and can change which is lowest.", "r²SCAN+U+rVV10 can choose the wrong magnetic order, or give one to a crystal that really has none."], "caution": "Some of these results are doubtful; see the notes after them.", "structure": {"cell": {"a": 4.674, "b": 5.149, "c": 7.247, "alpha": 108.79, "beta": 105.21, "gamma": 94.09}, "sites": [["Pb", "2i", 0.3244, 0.3305, 0.6507], ["W", "1a", 0, 0, 0], ["F", "2i", 0.2327, -0.0011, 0.2801], ["F", "2i", 0.2589, 0.8063, 0.852], ["F", "2i", 0.2411, 0.5991, 0.4498], ["F", "2i", 0.2288, 0.3562, 0.0358]], "relaxed_in": "r²SCAN+U+rVV10 (U = 3 eV on W)", "starting_structure": "a calculated one from the Alexandria database"}, "values": {"refractive_index_at_long_wavelengths": 1.83, "electronic_permittivity": 3.36, "refractive_index_at_589_nm": 1.88, "refractive_index_at_589_nm_by_polarisation": {"at 47° from b": 1.86, "at 43° from b": 1.88, "at 37° from a": 1.9}, "birefringence_at_long_wavelengths": 0.035, "birefringence_at_589_nm": 0.043, "abbe_number": null, "onset_of_direct_absorption_at_1_per_μm_eV": 3.34, "onset_above_band_gap_eV": 1.1, "onset_of_direct_absorption_at_10_per_μm_eV": 5.53, "direct_absorption_at_589_nm_per_μm": 0, "efficiency_of_an_ideal_solar_cell_0.5_μm_thick_by_direct_absorption_percent": 2.3}, "ground_state": {"method": "r²SCAN+U+rVV10", "program": "dft", "energy_above_hull_meV_per_atom": 0, "magnetic_order": "antiferromagnetic", "kind_of_order_is_decided_in_this_method": false}, "notes_on_the_results": {"notes": ["Every transition is moved down by 0.24 eV, which makes the least direct gap 2.25 eV, as in HSE06. That is also its band gap, to within 0.02 eV.", "The transition across r²SCAN+U+rVV10's least direct gap is weak: its Kane energy 2|p|²/m is 0.01 eV, as a mean over polarisations. No transition at that point up to 3.0 eV higher has a mean Kane energy of 1 eV.", "Direct absorption that is under 1 per μm, but can still matter in a thick piece, begins at the least direct gap of 2.25 eV.", "Some polarisation reaches 1 per μm at 2.26 eV, but from 2.32 to 3.30 eV none does, and only at 4.16 eV do they all. The first polarisation lies at 54° from b and the last at 22° from a, 48° apart. In between, the strongest absorption falls back to 0.00 per μm, at 2.56 eV.", "Up to 9 eV, the mean ε₂, smoothed by 0.1 eV, has 5 peaks, of which the lowest in energy and the most prominent are 0.28 at 3.7 eV, 3.1 at 5.9 eV, 3.5 at 6.7 eV and 4.7 at 8.3 eV.", "The mean index rises by 0.0266 from 656 to 486 nm, for an Abbe number of 33.0, which doesn't count, since the crystal absorbs at or near those wavelengths.", "Sunlight (AM1.5G) offers 10.1 mA/cm² above the band gap of 2.23 eV, of which a film 500 nm thick on a mirror, with no reflection at its front, absorbs 1.4. With only the radiative loss of a perfect absorber with that gap, a film's efficiency would be 2.3%.", "In a magnet one shift for all transitions is crude, and those within an ion's own shell, which colour many such crystals, are missing. Local fields would lower the index and the absorption most for light polarised perpendicular to its layers. In our tests on four layered semiconductors, that index less the one within the layers was 0.2 to 0.6 too high, so a large birefringence may be half the real one, and a small one many times too small or of the wrong sign. With Pb, spin–orbit coupling could lower the edge by anything from almost nothing to about 1.2 eV, and no value from this spectrum is corrected for that. If p, d or f levels of Pb and W form a band edge, spin–orbit coupling mixes them, which can brighten a weak or forbidden transition, though not one that parity forbids, and can shrink the spread between polarisations.", "A weaker band lies below the main absorption, and the onset at 1 per μm may be either's.", "The remaining notes are on the crystal's structure and ground state.", "The crystal's relaxation moved far from the starting structure.", "The magnetic order is undecided, since the lowest states are too close to rank with confidence.", "The gap depends on the order: in r²SCAN+U+rVV10 and on the same k-points, another state, with a net moment of 2.0 μB per formula unit, has a gap that is 0.18 eV narrower.", "The gap in r²SCAN+U+rVV10 may be too narrow, but a U on Mo or W can also open a gap in a crystal that is really a metal."]}, "run_times": {"this_property": ["HSE06 single point with band energies, 2 runs (22 atoms, 3×3×3 k-mesh, bands at 11 k-points, spin-polarised): 2.0 to 2.9 min each on 16 vCPUs (Intel Xeon).", "PBEsol+U single point, 2 runs (22 atoms, 8 k-points, spin-polarised): 6 to 8 s each on 4 vCPUs.", "PBEsol+U search for the lowest filling of the orbitals (22 atoms, 8 k-points, spin-polarised, light settings): 72 s on 4 vCPUs (Intel Xeon).", "r²SCAN+U+rVV10 single point with independent-particle optics (22 atoms, 140 k-points, 175 bands, k·p interpolation between the k-points, spin-polarised): 2.1 min on 16 vCPUs (Intel Xeon).", "r²SCAN+U+rVV10 single point with independent-particle optics (22 atoms, 140 k-points, 1 k-point for the optics, 42 empty bands, spin-polarised): 32 s on 16 vCPUs (AMD EPYC).", "Together these used 2.1 vCPU-hours."]}}